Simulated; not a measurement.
{"material": "amorphous SiO₂/largely crystalline HfO₂ with an oxide layer of 75% Ga and 25% Sn", "family": "dipole layers between amorphous silica and largely crystalline hafnia", "design": {"dopant": "Ga", "codopant": "Sn", "share": 25}, "added_cations_1e14_per_cm2": {"Ga": 5.44, "Sn": 1.81}, "method": "Learned potentials made this structure. NEP89 quenched the two films, and PET-MAD relaxed them, and then, with every mass set to 25 u, melted the middle of the stack at 5000 K, held it at 3200 K for 4.5 ps, cooled it to 1400 K in 9 ps and then to 100 K, and relaxed it. r²SCAN at 500 eV (PAW, Γ point, dipole correction) then relaxed it for up to 12 steps, towards 0.12 eV/Å. Atoms tagged 0 stayed where the potentials put them, and those tagged 2 moved as one body. The undoped stacks' and crystalline oxides' values were calculated beforehand in the DFT code, with the same PAW files. A threshold shift is the vacuum step of a blank, which is the same stack with a layer of HfO₂, less this stack's.", "check_against_measurements": "This method missed its check: for six elements, differences between mean shifts were 0.32 V off, where 0.25 was allowed and predicting no change gives 0.44. That supports a large change's direction, and not its size. The other quantities are unchecked. No measured shift was compared for Ga. No measured shift was compared for Sn.", "limits": "There is no silicon channel, gate metal or fixed charge, and the layer was put at the interface by hand. The potentials have no explicit long-range electrostatics. PET-MAD's energies favour large dipoles more than r²SCAN's do, so it probably exaggerates differences between layers. The slab's free faces can set its gap. The melt's height is fixed by an assumed volume for each oxide, which the added thickness mostly repeats.", "note": "This is one small glass. Its step scatters from glass to glass by 0.6 to 1.2 V, depending on the layer, so only the mean of many is a prediction. A state's shares are as the DFT code divides it among the atoms, and another division would give other shares.", "zero_of_the_shifts": "The blank only adds HfO₂ to HfO₂, which should shift nothing, yet its vacuum step lies 0.26 ± 0.05 V from that of the stack with no layer, for an unknown cause. So the zero of these shifts is unsure by about that much, and those from the blank were mostly more negative than the measured ones.", "threshold_shift_of_all_cells_V": {"mean": 0.078, "standard_error": 0.067, "cells": 119, "mean_from_the_stack_with_no_layer": 0.344}, "r2SCAN": {"vacuum_step_hafnia_less_silica_eV": -1.993, "slab_gap_eV": 3.314, "highest_filled_state_shares": {"O": 0.95, "Si": 0.0, "Hf": 0.04, "Ga": 0.01, "Sn": 0.0}, "lowest_empty_state_shares": {"O": 0.58, "Si": 0.01, "Hf": 0.09, "Ga": 0.11, "Sn": 0.2}, "threshold_shift_V": 1.109, "largest_force_left_eV_per_angstrom": 0.108, "dopants": {"Ga": {"effective_coordination_number": 4.07, "oxygen_bond_angstrom": 1.874, "share_of_its_oxygens_on_Si": 0.24, "share_of_its_oxygens_on_Hf": 0.67}, "Sn": {"effective_coordination_number": 4.76, "oxygen_bond_angstrom": 2.042, "share_of_its_oxygens_on_Si": 0.2, "share_of_its_oxygens_on_Hf": 0.6}}, "Si_O_Si_bridges": 44, "oxygens_on_one_Si": 8, "O_O_bonds": 0}, "structure_from_the_learned_potentials": {"cell_angstrom": [10.5, 10.5, 29.0], "elements": "O Si O O O O Si O O O Si O O Si O O Si Si Si O O Si O O O Si Si O Si O O O Si O O Si Si O O Si O Si O Si O O O O Si Si O O Si O O Si O O Si O O O O O O O Si O O O Si O O O Hf O O O O O Hf O O Hf O O Hf O O O Hf O O O Hf O O O Hf O Hf O O O O O O O O O O O Hf O O Hf Hf Hf O O Hf O O Hf Hf Hf Hf Hf Hf Hf O O O Hf Hf Hf O O O O O O Hf O O Ga O Ga Sn Ga O O O O O Sn O O O Ga O Ga O O Ga", "tags": "010010001011001101110100101100110100100110001000000100100001011101101111112212221112112212212112212111222112122222112122222121222111111121111212111111111111111111111", "positions_angstrom": [[7.891, 5.193, 6.507], [9.356, 1.774, 10.556], [6.822, 0.282, 8.236], [1.609, 0.13, 8.187], [1.766, 2.052, 10.396], [0.536, 1.276, 6.065], [8.693, 3.921, 7.171], [8.406, 7.182, 8.208], [3.209, 9.602, 11.654], [0.491, 7.145, 8.1], [8.85, 4.656, 10.285], [7.825, 1.733, 10.048], [2.058, 3.404, 5.557], [9.74, 7.282, 9.146], [6.551, 7.002, 11.964], [6.973, 8.774, 10.07], [4.563, 2.6, 8.445], [0.151, 8.271, 16.01], [2.35, 8.229, 11.58], [7.319, 4.864, 10.746], [5.439, 8.671, 7.94], [9.866, 9.341, 11.355], [3.94, 5.146, 5.418], [1.858, 6.798, 5.827], [9.676, 6.089, 10.293], [4.308, 0.776, 6.116], [5.988, 5.631, 11.281], [7.132, 1.272, 15.469], [6.03, 9.64, 9.09], [7.02, 7.79, 6.034], [4.491, 1.127, 12.551], [0.747, 8.412, 17.553], [7.302, 1.797, 8.502], [9.775, 8.75, 9.834], [4.41, 7.724, 5.672], [0.564, 7.515, 6.504], [7.021, 8.51, 11.672], [9.622, 7.086, 5.876], [4.414, 2.258, 5.368], [2.738, 3.384, 10.626], [8.552, 8.783, 12.172], [1.221, 1.483, 8.989], [6.127, 2.892, 8.543], [3.434, 6.524, 6.154], [4.913, 5.956, 10.074], [3.928, 3.719, 7.491], [5.436, 10.142, 5.759], [4.317, 1.161, 7.708], [8.194, 6.815, 6.627], [3.628, 3.622, 5.902], [8.135, 2.38, 7.218], [9.751, 0.49, 11.504], [0.884, 2.815, 6.486], [3.536, 6.479, 7.764], [10.128, 1.416, 9.179], [1.424, 10.497, 6.565], [8.848, 4.271, 8.731], [2.868, 0.084, 5.829], [5.616, 8.594, 6.323], [9.556, 3.349, 11.044], [0.703, 9.109, 6.246], [5.279, 4.799, 12.484], [2.713, 3.484, 12.24], [5.018, 10.437, 10.081], [10.112, 3.799, 6.397], [4.09, 2.772, 9.969], [3.408, 6.17, 9.419], [1.507, 2.741, 8.002], [2.662, 7.44, 10.165], [5.89, 9.463, 12.355], [4.662, 10.291, 11.663], [2.533, 4.83, 9.877], [1.339, 5.795, 18.145], [6.856, 8.943, 15.698], [10.144, 0.62, 22.103], [8.397, 10.004, 21.816], [10.365, 3.331, 19.423], [6.645, 9.682, 23.628], [8.395, 7.28, 21.624], [8.392, 2.031, 21.616], [9.903, 4.985, 18.396], [2.068, 3.252, 17.739], [4.77, 6.4, 17.885], [4.893, 8.535, 23.205], [10.112, 6.194, 20.026], [10.233, 0.862, 19.87], [1.393, 8.536, 23.208], [1.393, 4.758, 21.818], [3.62, 8.892, 15.91], [4.893, 10.005, 21.813], [8.393, 3.282, 23.202], [6.369, 6.034, 19.937], [8.394, 4.756, 21.816], [10.133, 9.879, 15.723], [8.416, 7.863, 19.591], [3.145, 1.989, 23.572], [3.148, 7.241, 23.581], [8.707, 1.489, 17.553], [6.644, 5.869, 22.107], [3.219, 0.792, 19.69], [5.412, 7.831, 16.329], [0.804, 8.752, 11.838], [4.891, 4.757, 21.817], [6.64, 7.241, 23.576], [6.643, 1.99, 23.57], [2.973, 8.655, 19.154], [3.102, 3.386, 20.003], [4.89, 7.282, 21.621], [2.265, 1.303, 14.833], [4.891, 2.031, 21.616], [10.14, 1.988, 23.575], [1.393, 10.006, 21.815], [3.143, 0.62, 22.101], [1.39, 7.284, 21.626], [10.322, 8.697, 19.917], [8.531, 2.108, 19.464], [8.395, 8.534, 23.207], [3.158, 4.746, 18.509], [3.142, 9.682, 23.628], [1.39, 2.033, 21.618], [4.892, 3.282, 23.202], [10.145, 9.681, 23.632], [10.141, 7.239, 23.584], [1.365, 7.385, 19.461], [10.143, 5.872, 22.11], [1.527, 2.16, 19.321], [1.392, 3.284, 23.204], [6.645, 0.619, 22.1], [3.142, 5.872, 22.109], [6.614, 5.149, 18.073], [5.152, 9.029, 17.968], [8.012, 3.943, 18.952], [8.664, 9.428, 18.112], [4.965, 7.64, 19.576], [3.423, 10.001, 17.694], [4.786, 2.111, 19.478], [6.643, 4.43, 23.63], [6.656, 8.618, 19.968], [9.313, 7.432, 15.801], [3.136, 6.191, 20.003], [6.64, 1.355, 19.85], [10.143, 4.429, 23.632], [3.422, 2.305, 13.63], [3.141, 4.43, 23.632], [6.843, 3.579, 16.55], [10.427, 9.966, 18.545], [6.668, 6.123, 16.171], [5.685, 2.176, 16.22], [8.131, 10.273, 16.358], [2.956, 7.628, 14.542], [7.74, 5.015, 14.072], [9.923, 2.1, 15.183], [2.877, 7.316, 12.781], [9.341, 4.55, 16.482], [8.334, 6.423, 18.193], [5.789, 5.035, 14.397], [4.64, 1.249, 17.466], [4.756, 3.241, 14.888], [5.037, 3.814, 18.41], [8.479, 5.889, 15.49], [1.249, 7.703, 15.026], [0.732, 1.072, 15.791], [1.319, 0.577, 17.659], [4.447, 6.53, 14.956], [8.539, 2.802, 16.094]]}, "structure_after_r2SCAN": {"cell_angstrom": [10.5, 10.5, 29.0], "elements": "O Si O O O O Si O O O Si O O Si O O Si Si Si O O Si O O O Si Si O Si O O O Si O O Si Si O O Si O Si O Si O O O O Si Si O O Si O O Si O O Si O O O O O O O Si O O O Si O O O Hf O O O O O Hf O O Hf O O Hf O O O Hf O O O Hf O O O Hf O Hf O O O O O O O O O O O Hf O O Hf Hf Hf O O Hf O O Hf Hf Hf Hf Hf Hf Hf O O O Hf Hf Hf O O O O O O Hf O O Ga O Ga Sn Ga O O O O O Sn O O O Ga O Ga O O Ga", "tags": "010010001011001101110100101100110100100110001000000100100001011101101111112212221112112212212112212111222112122222112122222121222111111121111212111111111111111111111", "positions_angstrom": [[7.891, 5.193, 6.507], [9.35, 1.777, 10.559], [6.822, 0.282, 8.236], [1.609, 0.13, 8.187], [1.763, 2.073, 10.391], [0.536, 1.276, 6.065], [8.693, 3.921, 7.171], [8.406, 7.182, 8.208], [3.207, 9.646, 11.694], [0.491, 7.145, 8.1], [8.858, 4.666, 10.276], [7.822, 1.733, 10.047], [2.058, 3.404, 5.557], [9.74, 7.282, 9.146], [6.528, 6.994, 11.971], [6.967, 8.768, 10.074], [4.563, 2.6, 8.445], [0.386, 8.221, 15.758], [2.374, 8.256, 11.512], [7.317, 4.911, 10.672], [5.439, 8.671, 7.94], [9.872, 9.334, 11.344], [3.94, 5.146, 5.418], [1.858, 6.798, 5.827], [9.691, 6.094, 10.293], [4.308, 0.776, 6.116], [5.982, 5.643, 11.212], [7.391, 1.237, 15.194], [6.03, 9.64, 9.09], [7.02, 7.79, 6.034], [4.599, 1.201, 12.441], [0.97, 8.352, 17.304], [7.302, 1.797, 8.502], [9.77, 8.753, 9.826], [4.41, 7.724, 5.672], [0.564, 7.515, 6.504], [7.019, 8.501, 11.671], [9.622, 7.086, 5.876], [4.414, 2.258, 5.368], [2.72, 3.418, 10.598], [8.557, 8.758, 12.157], [1.221, 1.483, 8.989], [6.127, 2.892, 8.543], [3.434, 6.524, 6.154], [4.895, 5.999, 10.047], [3.928, 3.719, 7.491], [5.436, 10.142, 5.759], [4.317, 1.161, 7.708], [8.194, 6.815, 6.627], [3.628, 3.622, 5.902], [8.135, 2.38, 7.218], [9.742, 0.478, 11.496], [0.884, 2.815, 6.486], [3.536, 6.479, 7.764], [10.128, 1.421, 9.185], [1.424, 10.497, 6.565], [8.848, 4.271, 8.731], [2.868, 0.084, 5.829], [5.616, 8.594, 6.323], [9.538, 3.355, 11.047], [0.703, 9.109, 6.246], [5.33, 4.733, 12.392], [2.698, 3.548, 12.209], [4.995, 10.414, 10.06], [10.112, 3.799, 6.397], [4.075, 2.798, 9.959], [3.389, 6.206, 9.395], [1.507, 2.741, 8.002], [2.654, 7.522, 10.069], [5.889, 9.46, 12.352], [4.676, 10.302, 11.645], [2.516, 4.871, 9.861], [1.623, 5.749, 17.851], [7.124, 8.923, 15.417], [10.428, 0.575, 21.805], [8.68, 9.959, 21.518], [10.642, 3.278, 19.126], [6.928, 9.637, 23.33], [8.679, 7.235, 21.326], [8.676, 1.985, 21.319], [10.199, 4.93, 18.094], [2.331, 3.198, 17.444], [5.077, 6.381, 17.606], [5.177, 8.489, 22.907], [10.394, 6.137, 19.724], [10.501, 0.818, 19.588], [1.677, 8.491, 22.911], [1.676, 4.712, 21.521], [3.876, 8.875, 15.658], [5.177, 9.96, 21.515], [8.677, 3.236, 22.905], [6.669, 5.998, 19.651], [8.678, 4.71, 21.518], [10.384, 9.831, 15.47], [8.699, 7.801, 19.302], [3.428, 1.944, 23.274], [3.432, 7.195, 23.283], [8.978, 1.465, 17.256], [6.927, 5.824, 21.809], [3.509, 0.743, 19.398], [5.674, 7.829, 16.063], [0.821, 8.745, 11.816], [5.175, 4.712, 21.519], [6.924, 7.196, 23.278], [6.926, 1.944, 23.272], [3.244, 8.606, 18.877], [3.369, 3.335, 19.702], [5.174, 7.236, 21.323], [2.546, 1.271, 14.698], [5.175, 1.986, 21.318], [10.424, 1.943, 23.277], [1.677, 9.961, 21.518], [3.427, 0.575, 21.803], [1.674, 7.238, 21.328], [10.599, 8.647, 19.666], [8.807, 2.074, 19.175], [8.679, 8.488, 22.909], [3.438, 4.686, 18.221], [3.426, 9.637, 23.331], [1.674, 1.988, 21.321], [5.176, 3.236, 22.904], [10.429, 9.635, 23.334], [10.425, 7.193, 23.287], [1.643, 7.336, 19.17], [10.427, 5.826, 21.812], [1.797, 2.104, 19.025], [1.676, 3.238, 22.907], [6.929, 0.573, 21.803], [3.426, 5.826, 21.811], [6.91, 5.114, 17.792], [5.418, 9.018, 17.699], [8.298, 3.906, 18.671], [8.925, 9.395, 17.843], [5.245, 7.608, 19.29], [3.688, 9.979, 17.44], [5.072, 2.07, 19.188], [6.926, 4.384, 23.332], [6.944, 8.57, 19.663], [9.548, 7.398, 15.503], [3.417, 6.135, 19.704], [6.919, 1.32, 19.558], [10.426, 4.384, 23.334], [3.578, 2.403, 13.517], [3.425, 4.384, 23.334], [7.133, 3.542, 16.279], [10.684, 9.908, 18.289], [6.945, 6.106, 15.89], [5.965, 2.143, 15.968], [8.392, 10.242, 16.092], [3.209, 7.595, 14.335], [7.97, 4.933, 13.809], [10.192, 2.042, 14.882], [2.999, 7.261, 12.596], [9.621, 4.5, 16.183], [8.629, 6.376, 17.888], [6.038, 5.002, 14.222], [4.919, 1.215, 17.201], [4.971, 3.263, 14.764], [5.328, 3.778, 18.132], [8.754, 5.838, 15.188], [1.509, 7.631, 14.831], [0.976, 1.021, 15.555], [1.575, 0.515, 17.406], [4.698, 6.512, 14.731], [8.809, 2.764, 15.778]]}, "run_times": ["melt and quench of 2 cells with the learned potential PET-MAD, 64 runs (165 atoms): 4,170 to 7,216 s each on 4 vCPUs (AMD EPYC).", "r²SCAN relaxation, 128 runs (165 atoms): 129 to 1,462 s each on 16 vCPUs (AMD EPYC, Intel Xeon).", "HSE06 single point, 4 runs (165 atoms): 573 to 1,313 s each on 16 vCPUs (AMD EPYC, Intel Xeon)."]}